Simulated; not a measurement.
{"formula": "Au2CuAl", "space_group": "Cm", "property": "Bader charges", "method": {"name": "r²SCAN, with Bader's analysis of the density", "program": "our DFT code", "known_error": "In our tests on over 100 crystals, our DFT code's and VASP's mean charges of an element differed by 0.01 e in the median, and by about 0.3 e at most, in perchlorates, where our DFT code's match a calculation with all the electrons."}, "notes": ["Sites are numbered by element in the order of the structure's list, and are given only where an element's atoms differ by 0.05 e or more.", "A Bader charge is not an oxidation state: in a salt it's usually smaller, and in an alloy it also counts how the atoms share the space.", "Our own script averages the atoms' charges, and gives any maximum of the density on a bond between two like atoms of a non-metal or metalloid to those atoms.", "Electrons between the atoms, as in an electride, count as an atom's unless the density has a maximum there.", "The values leave out spin–orbit coupling."], "structure": {"cell": {"a": 9.316, "b": 3.046, "c": 4.484, "beta": 107.17}, "sites": [["Au", "2a", 0, 0, 0], ["Au", "2a", 0.2213, 0, 0.6579], ["Cu", "2a", 0.4687, 0, 0.4761], ["Al", "2a", 0.7454, 0, 0.1782]], "relaxed_in": "r²SCAN", "starting_structure": "a calculated one from the Alexandria database"}, "values": {"mean_charges_e": {"Au": -0.96, "Cu": 0.07, "Al": 1.85}, "charges_of_unlike_sites_e": {"Au1": -0.9, "Au2": -1.02}, "mean_basin_volumes_Å3": {"Au": 20.9, "Cu": 12.3, "Al": 6.7}}, "ground_state": {"method": "r²SCAN", "program": "our DFT code", "energy_above_hull_meV_per_atom": 21, "magnetic_order": "none"}, "notes_on_the_results": {"notes": ["The remaining notes are on the crystal's structure and ground state.", "The crystal lies 21 meV per atom above another structure of this formula, one from the Materials Project in space group Fm-3m."]}, "run_times": {"this_property": ["Our DFT code, r²SCAN single point with Bader charges (4 atoms, 3,456 k-points): 26 s on 16 vCPUs (Intel Xeon)."]}}